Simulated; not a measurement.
{"formula": "C13H11N3O7", "space_group": "P2_1", "property": "electric field gradients and quadrupole couplings", "method": {"name": "r²SCAN+rVV10", "program": "dft", "known_error": "In our tests on 74 crystals, 83 quadrupole couplings of various elements lay typically 10% from the measured ones, and within 25% four times in five, though small ones can be far off."}, "notes": ["The gradients are for atoms at rest. Vzz is the tensor's principal value of largest size. A coupling is the size of eQVzz/h, for the isotope's tabulated quadrupole moment Q (Stone, IAEA, INDC(NDS)-0833, 2021). A site's number counts its element's sites in the structure's order.", "Our tests had no ²H, and no ¹⁴N in a molecule. Where water or a CH₃, NH₃ or NH₄ group turns, a measured coupling is an average, and can be far smaller."], "caution": "Some of these results are doubtful; see the notes after them.", "values": {"sites": {"C1": {"Vzz_1e21_V_per_m2": 2.65, "asymmetry": 0.09}, "C2": {"Vzz_1e21_V_per_m2": 2.97, "asymmetry": 0.12}, "C3": {"Vzz_1e21_V_per_m2": 2.85, "asymmetry": 0.27}, "C4": {"Vzz_1e21_V_per_m2": 2.46, "asymmetry": 0.23}, "C5": {"Vzz_1e21_V_per_m2": -2.89, "asymmetry": 0.64}, "C6": {"Vzz_1e21_V_per_m2": 3.75, "asymmetry": 0.2}, "C7": {"Vzz_1e21_V_per_m2": 3.73, "asymmetry": 0.3}, "C8": {"Vzz_1e21_V_per_m2": -2.74, "asymmetry": 0.87}, "C9": {"Vzz_1e21_V_per_m2": -3.21, "asymmetry": 0.27}, "C10": {"Vzz_1e21_V_per_m2": 2.57, "asymmetry": 0.15}, "C11": {"Vzz_1e21_V_per_m2": -2.84, "asymmetry": 0.65}, "C12": {"Vzz_1e21_V_per_m2": 3.54, "asymmetry": 0.23}, "C13": {"Vzz_1e21_V_per_m2": 3.85, "asymmetry": 0.2}, "H1": {"Vzz_1e21_V_per_m2": 2.91, "asymmetry": 0.06, "isotope": "2H", "quadrupole_coupling_size_MHz": 0.201, "highest_NQR_line_MHz": 0.154}, "H2": {"Vzz_1e21_V_per_m2": 2.91, "asymmetry": 0.05, "isotope": "2H", "quadrupole_coupling_size_MHz": 0.201, "highest_NQR_line_MHz": 0.154}, "H3": {"Vzz_1e21_V_per_m2": 2.83, "asymmetry": 0.07, "isotope": "2H", "quadrupole_coupling_size_MHz": 0.196, "highest_NQR_line_MHz": 0.15}, "H4": {"Vzz_1e21_V_per_m2": 2.91, "asymmetry": 0.05, "isotope": "2H", "quadrupole_coupling_size_MHz": 0.201, "highest_NQR_line_MHz": 0.153}, "H5": {"Vzz_1e21_V_per_m2": 2.88, "asymmetry": 0.02, "isotope": "2H", "quadrupole_coupling_size_MHz": 0.199, "highest_NQR_line_MHz": 0.15}, "H6": {"Vzz_1e21_V_per_m2": 2.8, "asymmetry": 0.02, "isotope": "2H", "quadrupole_coupling_size_MHz": 0.194, "highest_NQR_line_MHz": 0.146}, "H7": {"Vzz_1e21_V_per_m2": 2.29, "asymmetry": 0.03, "isotope": "2H", "quadrupole_coupling_size_MHz": 0.159, "highest_NQR_line_MHz": 0.12}, "H8": {"Vzz_1e21_V_per_m2": 2.48, "asymmetry": 0.19, "isotope": "2H", "quadrupole_coupling_size_MHz": 0.172, "highest_NQR_line_MHz": 0.137}, "H9": {"Vzz_1e21_V_per_m2": 2.06, "asymmetry": 0.05, "isotope": "2H", "quadrupole_coupling_size_MHz": 0.142, "highest_NQR_line_MHz": 0.109}, "H10": {"Vzz_1e21_V_per_m2": 2.85, "asymmetry": 0.01, "isotope": "2H", "quadrupole_coupling_size_MHz": 0.197, "highest_NQR_line_MHz": 0.148}, "H11": {"Vzz_1e21_V_per_m2": 2.74, "asymmetry": 0.07, "isotope": "2H", "quadrupole_coupling_size_MHz": 0.189, "highest_NQR_line_MHz": 0.145}, "O1": {"Vzz_1e21_V_per_m2": -22.2, "asymmetry": 0.63, "isotope": "17O", "quadrupole_coupling_size_MHz": 13.8, "highest_NQR_line_MHz": 3.87}, "O2": {"Vzz_1e21_V_per_m2": -22.3, "asymmetry": 0.65, "isotope": "17O", "quadrupole_coupling_size_MHz": 13.8, "highest_NQR_line_MHz": 3.86}, "O3": {"Vzz_1e21_V_per_m2": -11.0, "asymmetry": 0.86, "isotope": "17O", "quadrupole_coupling_size_MHz": 6.8, "highest_NQR_line_MHz": 1.84}, "O4": {"Vzz_1e21_V_per_m2": -12.2, "asymmetry": 0.49, "isotope": "17O", "quadrupole_coupling_size_MHz": 7.55, "highest_NQR_line_MHz": 2.17}, "O5": {"Vzz_1e21_V_per_m2": -22.5, "asymmetry": 0.61, "isotope": "17O", "quadrupole_coupling_size_MHz": 13.9, "highest_NQR_line_MHz": 3.93}, "O6": {"Vzz_1e21_V_per_m2": -15.7, "asymmetry": 0.98, "isotope": "17O", "quadrupole_coupling_size_MHz": 9.71, "highest_NQR_line_MHz": 2.58}, "O7": {"Vzz_1e21_V_per_m2": -22.2, "asymmetry": 0.66, "isotope": "17O", "quadrupole_coupling_size_MHz": 13.7, "highest_NQR_line_MHz": 3.84}, "N1": {"Vzz_1e21_V_per_m2": -2.26, "asymmetry": 0.12, "Vzz_axis": "at 61° to its shortest bond (to O)", "isotope": "14N", "quadrupole_coupling_size_MHz": 1.12, "highest_NQR_line_MHz": 0.873}, "N2": {"Vzz_1e21_V_per_m2": -2.17, "asymmetry": 0.13, "Vzz_axis": "at 61° to its shortest bond (to O)", "isotope": "14N", "quadrupole_coupling_size_MHz": 1.07, "highest_NQR_line_MHz": 0.84}, "N3": {"Vzz_1e21_V_per_m2": 2.93, "asymmetry": 0.38, "Vzz_axis": "towards a neighbouring C", "isotope": "14N", "quadrupole_coupling_size_MHz": 1.45, "highest_NQR_line_MHz": 1.23}}}, "structure": {"cell": {"a": 9.118, "b": 5.951, "c": 11.93, "beta": 95.25}, "sites": [["C", "2a", 0.0645, 0.0374, 0.3832], ["C", "2a", 0.0753, 0.8406, 0.3218], ["C", "2a", 0.1574, 0.0709, 0.4807], ["C", "2a", 0.1748, 0.6735, 0.3587], ["C", "2a", 0.1992, 1, 0.9611], ["C", "2a", 0.2246, 0.1218, 0.8657], ["C", "2a", 0.2515, 0.0661, 0.0686], ["C", "2a", 0.2601, 0.9074, 0.5151], ["C", "2a", 0.2687, 0.706, 0.456], ["C", "2a", 0.302, 0.323, 0.8777], ["C", "2a", 0.3275, 0.2676, 0.0773], ["C", "2a", 0.3245, 0.4685, 0.7774], ["C", "2a", 0.3525, 0.3979, 0.9848], ["H", "2a", -0.0142, 0.1661, 0.3546], ["H", "2a", 0.0058, 0.817, 0.2441], ["H", "2a", 0.1521, 0.2249, 0.5285], ["H", "2a", 0.1803, 0.5159, 0.3139], ["H", "2a", 0.1812, 0.0613, 0.784], ["H", "2a", 0.2304, 0.9699, 0.1423], ["H", "2a", 0.3508, 0.105, 0.6458], ["H", "2a", 0.357, 0.4974, 0.5698], ["H", "2a", 0.3603, 0.8283, 0.6769], ["H", "2a", 0.4087, 0.5574, 0.9959], ["H", "2a", 0.4726, 0.9438, 0.5876], ["O", "2a", 0.0392, 0.7621, 0.8577], ["O", "2a", 0.1038, 0.6763, 0.0316], ["O", "2a", 0.316, 0.3747, 0.6817], ["O", "2a", 0.3467, 0.6728, 0.7954], ["O", "2a", 0.3587, 0.2299, 0.27], ["O", "2a", 0.3714, 0.5486, 0.4912], ["O", "2a", 0.4282, 0.5416, 0.1973], ["N", "2a", 0.1076, 0.7983, 0.9489], ["N", "2a", 0.3754, 0.3519, 0.1897], ["N", "2a", 0.3665, 0.9462, 0.6116]], "relaxed_in": "r²SCAN+rVV10", "starting_structure": "a measured one from the Crystallography Open Database"}, "ground_state": {"method": "r²SCAN+rVV10", "program": "dft", "energy_above_hull_meV_per_atom": 389, "magnetic_order": "none"}, "notes_on_the_results": {"notes": ["By Löwdin's projections, N1's p orbital along the axis of Vzz holds 1.13 electrons, and the two across it 1.05 each on average; N2's p orbital along the axis of Vzz holds 1.13 electrons, and the two across it 1.06 each on average; N3's p orbital along the axis of Vzz holds 1.26 electrons, and the two across it 1.42 each on average. These counts move charge from anions to cations, so they compare only between sites with like neighbours, and to about 0.03 electron. In our tests an imbalance of under 0.2 electron followed the gradient poorly.", "Where the asymmetry is near 1, Vzz's sign and axis say little.", "The remaining notes are on the crystal's structure and ground state.", "Its volume ends 7% smaller than in the measured structure from which it began. The calculation leaves out thermal and zero-point expansion.", "In our tests on crystals of molecules, so narrow a gap in r²SCAN+rVV10 was typically 25 to 40% narrower than HSE06's, which may itself be too narrow."]}, "run_times": {"this_property": ["r²SCAN+rVV10 single point with electric field gradients (68 atoms, 72 k-points): 38 s on 16 vCPUs (AMD EPYC).", "r²SCAN+rVV10 single point (68 atoms, 72 k-points): 87 s on 16 vCPUs (Intel Xeon).", "Together these used 33 vCPU-minutes."]}}